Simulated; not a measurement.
{"step": "CHNH* → CNH* + H*", "face": "MnP-type RhSi(011)", "about": "Part of a network of reactions for the thermal atomic layer deposition of RhSi on itself. The slab was cut from the crystal at rev-vdW-DF2's lattice (a = 5.570, b = 3.107, c = 6.393 Å), and is 7.0 Å thick, with its lowest 50% of atoms held and Si outermost. In rev-vdW-DF2 it had the lowest surface energy of 38 endings of 9 low-index faces that aren't polar, each in its smallest cell, at chemical potentials midway between those of the film's equilibria with its two neighbouring solids. In rev-vdW-DF2's tests of this slab with Cl, CO and an adatom, a finer k-mesh than the energies' moved an energy of adsorption by up to 0.02 eV (1.2%), and more held layers by 0.05 eV (3.8%), where the percentages are of those energies' mean size. The film is taken to be this form of the crystal, though it may grow in another, or be amorphous.", "method": "Plane-wave PAW DFT in our DFT code. rev-vdW-DF2 made the structures and vibrations, from starts that learned potentials proposed, and r²SCAN+rVV10, optB88-vdW and RPBE are single points on those structures. optB88-vdW is close kin to rev-vdW-DF2, so their agreement shows little, and RPBE has no dispersion, so it binds large fragments too weakly. A star marks what is adsorbed. Each fragment is alone in its cell on a clean face, where a film that grows is crowded and rough. Energies are electronic, with no zero-point energy unless they say so. The slab is Rh48Si48, with its lowest 48 atoms held, in a cell of 1.58 nm² by 25 Å, with a dipole correction. Its k-mesh is 2×2 shifted for structures and 2×2 shifted for energies, which are extrapolated from a Gaussian smearing of 0.2 eV. Each energy had a search for lower electronic states. rev-vdW-DF2's also tested for a magnet, and the other methods have spin only where it found one. Wavenumbers are with the slab held still, so by the reduced mass the stretch of a bond to one of its atoms is too low, by up to about half where that atom is much the lighter. Reactants and products are each at their lowest found, and apart, from runs that aren't among those timed here. Atoms count as bonded within 1.22 times the sum of their covalent radii plus 0.1 Å, and hollows of different stacking aren't told apart.", "search": "The learned potential PET-MAD began 18 scans and 40 guesses with the bonds half made, and refined the lowest, which it also tried at 24 other places. Another learned potential climbed from 32 copies of the lowest tops. DFT tried 3 of the lowest paths, and a lower one may exist. Moves between sites and conformers are taken to be faster than the step. One calculator jumped between all these structures, which is the likely cause of any warning on its trajectory's energy.", "known_errors": ["Against 15 barriers of small molecules on Ru, Rh, Ir and NiAl, derived from measurements (three are those of functionals that match molecular beams, one of them RPBE), the mean absolute error was 0.41 eV (46% of the mean size) in rev-vdW-DF2, 0.50 (55%) in r²SCAN+rVV10, 0.35 (39%) in optB88-vdW and 0.16 (18%) in RPBE. On average rev-vdW-DF2 put the 7 from the gas 0.56 eV (77%) too low, the 5 splittings on the surface 0.29 eV (31%) too low and the 3 recombinations 0.28 eV (22%) too high. In rev-vdW-DF2, 29 differences between them of over 0.2 eV (0.87 on average) were 58% off, and 86% had the right sign. So rev-vdW-DF2 missed our pass mark (0.2 eV and 25%, with differences under 50% off and 85% right in sign). RPBE met it. Trends between faces are barely tested. No measured case had a halogen, a precursor or a large ligand, or was on Mo or a silicide.", "A random 162 steps were searched again on PET-MAD alone, about three times as hard and from another seed. In rev-vdW-DF2 its top was over 0.1 eV lower (about 14% of a typical barrier) in 24, and that much higher in 11. Only 10 of the lower ones were converged saddles that lead to the products, and those were at most 0.5 eV lower.", "As a test of the program alone, VASP made r²SCAN+rVV10 single points on the same structures for 1099 steps of smaller fragments without spin. Its barriers differed from our DFT code's by a mean 0.004 eV (0.6% of their mean size), and by at most 0.03."], "outcome": "The top is a saddle that was converged on DFT's forces, with a negative curvature along its mode. DFT relaxations from its two sides gave the structures before and after it. Those could stop at 0.05 eV/Å, so either may be a shelf and no true minimum.", "top_above_the_reactants_eV": {"rev-vdW-DF2": 1.21, "r²SCAN+rVV10": 1.36, "optB88-vdW": 1.24, "RPBE": 1.24, "range": "0.15 eV, 12% of their mean size (0.15 eV without RPBE)"}, "reaction_energy_eV": {"rev-vdW-DF2": 0.64, "r²SCAN+rVV10": 0.75, "optB88-vdW": 0.59, "RPBE": 0.61, "range": "0.16 eV, 25% of their mean size (0.16 eV without RPBE)", "signs": "agree"}, "rates": {"about": "By transition-state theory, at kT/h over the highest in free energy of the top and the two sides, with no tunnelling, diffusion or count of equivalent paths. Where two fragments meet, a constant is per site, and is to be multiplied by both coverages. The adsorbate's atoms vibrate harmonically on a rigid slab, with imaginary modes and those under 50 cm⁻¹ raised to that, which understates the entropy of what is loosely bound.", "°C": [200, 300, 400], "forward": {"rev-vdW-DF2_zero_point_change_to_the_top_eV": -0.16, "rev-vdW-DF2_prefactor_over_the_top_at_300_°C_per_s": "8.3e+12", "log10_rate_constant_per_s": {"rev-vdW-DF2": [1.7, 3.7, 5.1], "r²SCAN+rVV10": [0.1, 2.4, 4.0], "optB88-vdW": [1.3, 3.4, 4.9], "RPBE": [1.3, 3.4, 4.9], "range": [1.6, 1.3, 1.1], "range_without_RPBE": [1.6, 1.3, 1.1]}}, "backward": {"rev-vdW-DF2_zero_point_change_to_the_top_eV": -0.05, "rev-vdW-DF2_prefactor_over_the_top_at_300_°C_per_s": "9.5e+12", "log10_rate_constant_per_s": {"rev-vdW-DF2": [7.4, 8.4, 9.1], "r²SCAN+rVV10": [7.0, 8.1, 8.8], "optB88-vdW": [6.5, 7.7, 8.5], "RPBE": [6.8, 7.9, 8.7], "range": [0.9, 0.7, 0.6], "range_without_RPBE": [0.9, 0.7, 0.6]}}}, "in_rev-vdW-DF2": {"apart": {"CHNH*": "C to 1 Rh; N to 1 Si", "CNH*": "C to 2 Rh and 1 Si; N to 1 Si", "H*": "H to 1 Si"}, "along_the_path": {"before": {"eV_against_the_top_on_the_structures_mesh": -1.21, "parting_C1–H2_Å": 1.1, "bonded": "C to 1 Rh; N to 1 Si"}, "top": {"eV_against_the_top_on_the_structures_mesh": 0.0, "parting_C1–H2_Å": 1.72, "bonded": "C to 2 Rh and 1 Si; H to 1 Rh; N to 1 Si"}, "after": {"eV_against_the_top_on_the_structures_mesh": -0.21, "parting_C1–H2_Å": 2.54, "bonded": "C to 2 Rh and 1 Si; H to 1 Rh; N to 1 Si"}}, "at_the_top": {"bonds_to_the_slab_Å": {"C1–Rh(s)": [2.0, 2.01], "C1–Si(s)": [2.4], "H2–Rh(s)": [1.65], "N3–Si(s)": [1.9]}, "own_bonds_Å": {"C1–N3": 1.31, "N3–H4": 1.03}, "bader_charge_e": -0.7, "bader_charges_e": {"C1": 0.34, "H2": -0.04, "N3": -1.4, "H4": 0.4}, "work_function_eV": {"clean": 4.84, "with_it": 4.57}, "d_band_centre_of_the_bonded_atoms_when_clean_eV": -2.06, "largest_move_of_a_slab_atom_Å": 0.47, "wavenumbers_cm-1": "710i 212 337 381 419 461 587 682 1186 1380 1750 3346", "structure_Å": "C1 0.00 0.00 0.86; H2 1.42 -0.69 1.56; N3 -1.04 -0.31 1.60; H4 -0.99 -1.06 2.30; Rh(s) -0.31 1.12 -0.77; Rh(s) 1.63 -0.71 -0.08; Si(s) -2.31 -0.06 0.21"}}, "run_times": ["a search for a fragment's poses with the learned potential PET-MAD (100 atoms): 139 s on 16 vCPUs (AMD EPYC).", "a search for a step's saddles with the learned potential PET-MAD (100 atoms): 1,375 s on 16 vCPUs (Intel Xeon).", "rev-vdW-DF2 search for a saddle and its ends in our DFT code, with the learned potential PET-MAD choosing the steps (100 atoms): 1,311 s on 16 vCPUs (Intel Xeon).", "rev-vdW-DF2 relaxation of a slab in our DFT code (96 atoms): 34 s on 16 vCPUs (AMD EPYC).", "rev-vdW-DF2 single point on a slab in our DFT code, with a search for lower electronic states, 3 runs (96 to 100 atoms): 30 to 413 s each on 16 vCPUs (AMD EPYC, Intel Xeon).", "r²SCAN+rVV10 single point on a slab in our DFT code, with a search for lower electronic states, 2 runs (96 to 100 atoms): 138 to 173 s each on 16 vCPUs (AMD EPYC).", "optB88-vdW single point on a slab in our DFT code, with a search for lower electronic states, 2 runs (96 to 100 atoms): 26 to 84 s each on 16 vCPUs (AMD EPYC, Intel Xeon).", "RPBE single point on a slab in our DFT code, with a search for lower electronic states, 2 runs (96 to 100 atoms): 19 to 46 s each on 16 vCPUs (AMD EPYC, Intel Xeon).", "searches for saddles and their ends with a learned potential, and not DFT (100 atoms): 7 s on one shared H100.", "rev-vdW-DF2 force constants of an adsorbate by finite differences in our DFT code (100 atoms): 709 s on 16 vCPUs (Intel Xeon)."]}